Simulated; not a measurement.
{"formula": "LaTe3", "space_group": "Cmcm", "property": "relaxed structure and ground state", "method": {"name": "LAK", "program": "VASP 6.6.1", "in_general": "The crystal is relaxed with density functional theory in VASP, a plane-wave PAW code, using LAK, a meta-GGA functional, with spin. DFT starts from a learned potential's guess (PET-MAD or PET-OMat) where that lies near the starting structure, and from the starting structure too where the guess goes far. A few collinear magnetic orders are tried wherever a moment survives, and the relaxation keeps the starting symmetry unless such an order lowers it. All this is at 0 K, for perfectly ordered crystals, without zero-point energy, spin–orbit coupling, a Hubbard U or long-range dispersion forces. VASP gives the energies, forces and stresses, and our own optimiser moves the atoms and the cell, with the stress corrected for the finite cutoff."}, "structure": {"cell": {"a": 4.505, "b": 27.965, "c": 4.467}, "sites": [["La", "4c", 0, 0.1705, 0.25], ["Te", "4c", 0, 0.2942, 0.25], ["Te", "4c", 0, 0.5738, 0.25], ["Te", "4c", 0, 0.9262, 0.25]], "relaxed_in": "LAK", "starting_structure": "a calculated one from the Materials Project", "before_relaxation": {"space_group": "Cmcm", "cell": {"a": 4.428, "b": 27.172, "c": 4.431}, "sites": [["La", "4c", 0, 0.1705, 0.25], ["Te", "4c", 0, 0.295, 0.25], ["Te", "4c", 0, 0.5734, 0.25], ["Te", "4c", 0, 0.9265, 0.25]]}}, "values": {"volume_Å3_per_atom": 35.17, "density_g_per_cm3": 6.16, "formation_energy_eV_per_atom": -1.101, "band_gap_eV": 0.0, "magnetic_order": "none"}, "notes_on_the_results": {"notes": ["Relaxed LaTe₃: space group Cmcm, 8 atoms in the primitive cell, 35.17 Å³ per atom, 6.16 g/cm³", "Neighbours: La has 9 Te at 3.32 to 3.52 Å. Te1 has 5 La (4 at 3.32 and 1 at 3.46 Å). Te2 has 4 Te at 3.17 Å and 2 La at 3.52 Å. Te3 has 4 Te at 3.17 Å and 2 La at 3.51 Å.", "The strongest bonds, judged by their lengths, form layers, and the shortest contact between those is Te–Te at 4.69 Å.", "Formation energy: −1.101 eV per atom, from double hcp La (space group P6_3/mmc, antiferromagnetic in LAK, unlike the real metal) and trigonal Te (space group P3_121).", "Magnetism: no moments. No lower state came from starting with parallel spins.", "Band gap (LAK): none, so it is a metal. The density of states at the Fermi level, averaged over about 0.1 eV, is 0.20 per eV per atom."]}, "run_times": {"this_calculation": ["VASP, LAK single point, 3 runs (8 atoms, light settings): from 1.9 min (96 k-points) to 4.2 min (96 k-points, spin-polarised) on 4 vCPUs (AMD EPYC), summing to 8.1 min.", "The learned potential PET-OMat, finite-difference Hessian to precondition DFT's relaxation, 2 runs (8 atoms): 9 to 14 s each on 4 vCPUs.", "VASP, LAK relaxation, 2 runs (8 atoms): 4.5 min (96 k-points, 6 steps) and 7.5 min (168 k-points, 4 steps) on 16 vCPUs.", "VASP, LAK single point with band energies (8 atoms, 144 k-points, bands at 102 k-points): 3.6 min on 16 vCPUs (Intel Xeon).", "Together these used 4.7 vCPU-hours."]}}